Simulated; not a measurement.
{"formula": "C19H17N3", "space_group": "P-1", "property": "orbital make-up of the electronic states", "method": {"name": "r²SCAN+rVV10, with Löwdin's projections of the states", "program": "our DFT code", "known_error": "In our tests on 61 crystals, our DFT code and VASP agreed within 0.05 eV on a centre and 1 point on a share nine times in ten, but another choice of orbitals often changes a share by 10 to 60% of itself, and typically moves a centre by 0.1 eV, or by 0.3 for an early metal's d and 0.7 for a metal's p."}, "notes": ["Our DFT code projects the states on free atoms' orbitals, made orthogonal by Löwdin's method, and our own script averages over energy, so counts and shares are approximate.", "A shell's centre is the mean energy of the middle 80% of its filled states, over all its element's atoms, and its marks are the means around their 10% and 90% points. Its count includes its share of the bonds, so a formally empty shell has one too.", "Energies are from the valence-band top, and states are counted down to −12 eV. A shell may have gaps between its marks, so its centre is a mean and needn't be a level. Weight in a distant band can pull a mark far out, and the centre too.", "The shares of the highest filled and the lowest empty state are means over any states that are degenerate with them. Those within 0.3 eV can differ, since a flatter band nearby can outweigh that state.", "The rest of the states lies in shells that aren't named, such as most elements' outer s, or in no orbital, as between the atoms."], "caution": "Some of these results are doubtful; see the notes after them.", "structure": {"cell": {"a": 9.1, "b": 9.558, "c": 9.473, "alpha": 101.81, "beta": 108.55, "gamma": 105.86}, "sites": [["C", "2i", -0.0273, 0.4628, 0.1923], ["C", "2i", 0.0385, 0.7166, 0.6128], ["C", "2i", 0.1045, 0.4097, 0.4297], ["C", "2i", 0.11, 0.504, 0.3345], ["C", "2i", 0.1683, 0.665, 0.8487], ["C", "2i", 0.1763, 0.7557, 0.7516], ["C", "2i", 0.1585, 0.1129, 0.1694], ["C", "2i", 0.1902, 0.0017, 0.2346], ["C", "2i", 0.2104, 0.1225, 0.6709], ["C", "2i", 0.2269, 0.2715, 0.7423], ["C", "2i", 0.2513, 0.1687, 0.0878], ["C", "2i", 0.3128, 0.9474, 0.2142], ["C", "2i", 0.3467, 0.0906, 0.659], ["C", "2i", 0.3453, 0.8236, 0.2752], ["C", "2i", 0.3719, 0.1098, 0.0748], ["C", "2i", 0.3815, 0.3895, 0.8015], ["C", "2i", 0.4031, 0.6683, 0.5077], ["C", "2i", 0.4817, 0.6423, 0.2095], ["C", "2i", 0.5028, 0.2076, 0.7197], ["H", "2i", -0.021, 0.5321, 0.1156], ["H", "2i", 0.0413, 0.7843, 0.5341], ["H", "2i", 0.0629, 0.1554, 0.1817], ["H", "2i", 0.0908, 0.03, 0.6263], ["H", "2i", 0.1198, 0.2958, 0.7509], ["H", "2i", 0.1229, 0.9562, 0.3009], ["H", "2i", 0.2085, 0.4356, 0.5385], ["H", "2i", 0.2726, 0.6962, 0.9595], ["H", "2i", 0.2295, 0.2545, 0.0335], ["H", "2i", 0.2868, 0.8561, 0.786], ["H", "2i", 0.3327, -0.0261, 0.6035], ["H", "2i", 0.3749, 0.6468, 0.6067], ["H", "2i", 0.3956, 0.5062, 0.857], ["H", "2i", 0.3608, 0.5504, 0.1611], ["H", "2i", 0.4456, 0.1479, 0.0097], ["H", "2i", 0.4755, 0.6009, 0.4793], ["H", "2i", 0.4788, 0.7891, 0.5426], ["N", "2i", 0.2237, 0.7383, 0.3005], ["N", "2i", 0.2487, 0.6349, 0.3759], ["N", "2i", 0.4032, 1.0022, 0.1363]], "relaxed_in": "r²SCAN+rVV10", "starting_structure": "a measured one from the Crystallography Open Database"}, "values": {"filled_shells": {"C 2p": {"electrons_per_atom": 2.8, "centre_eV": -5.48, "lower_mark_eV": -10.0, "upper_mark_eV": -1.9}, "H 1s": {"electrons_per_atom": 0.7, "centre_eV": -6.44, "lower_mark_eV": -10.2, "upper_mark_eV": -3.9}, "N 2p": {"electrons_per_atom": 3.2, "centre_eV": -4.72, "lower_mark_eV": -9.7, "upper_mark_eV": -0.9}}, "shares_within_0.3_eV_of_the_valence_band_top_percent": {"C 2p": 56, "N 2p": 38, "H 1s": 4, "the rest": 3}, "shares_within_0.3_eV_of_the_conduction_band_bottom_percent": {"C 2p": 62, "N 2p": 32, "H 1s": 1, "the rest": 5}, "shares_of_the_highest_filled_state_percent": {"C 2p": 56, "N 2p": 38, "H 1s": 3, "the rest": 3}, "shares_of_the_lowest_empty_state_percent": {"C 2p": 63, "N 2p": 31, "H 1s": 1, "the rest": 5}}, "ground_state": {"method": "r²SCAN+rVV10", "program": "our DFT code", "energy_above_hull_meV_per_atom": 216, "magnetic_order": "none"}, "notes_on_the_results": {"notes": ["What a shell has below the lowest energy that is counted, as in the 2s bands of N, O and F, is left out, so its count can be short. That limit may run through a band here, so the marks and centres of H 1s may depend on it.", "The remaining notes are on the crystal's structure and ground state.", "Its volume ends 8% smaller and its cell's c ends 6% shorter than in the measured structure from which it began. The calculation leaves out thermal and zero-point expansion.", "In our tests on crystals of molecules, so narrow a gap in r²SCAN+rVV10 was typically 25 to 40% narrower than HSE06's, which may itself be too narrow."]}, "run_times": {"this_property": ["Our DFT code, r²SCAN+rVV10 single point with density of states (78 atoms, 3×3×3 k-mesh, 7×7×7 k-mesh for the density of states): 7.5 min on 16 vCPUs (Intel Xeon)."]}}